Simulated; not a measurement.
{"formula": "AgNb(PO4)2", "space_group": "C2/m", "property": "orbital make-up of the electronic states", "method": {"name": "r²SCAN, with Löwdin's projections of the states", "program": "our DFT code", "known_error": "In our tests on 61 crystals, our DFT code and VASP agreed within 0.05 eV on a centre and 1 point on a share nine times in ten, but another choice of orbitals often changes a share by 10 to 60% of itself, and typically moves a centre by 0.1 eV, or by 0.3 for an early metal's d and 0.7 for a metal's p."}, "notes": ["Our DFT code projects the states on free atoms' orbitals, made orthogonal by Löwdin's method, and our own script averages over energy, so counts and shares are approximate.", "A shell's centre is the mean energy of the middle 80% of its filled states, over all its element's atoms, and its marks are the means around their 10% and 90% points. Its count includes its share of the bonds, so a formally empty shell has one too.", "What a shell has below the lowest energy that is counted, as in the 2s bands of N, O and F, is left out, so its count can be short.", "Energies are from the valence-band top, and states are counted down to −12 eV. A shell may have gaps between its marks, so its centre is a mean and needn't be a level. Weight in a distant band can pull a mark far out, and the centre too.", "The shares of the highest filled and the lowest empty state are means over any states that are degenerate with them. Those within 0.3 eV can differ, since a flatter band nearby can outweigh that state.", "The rest of the states lies in shells that aren't named, such as most elements' outer s, or in no orbital, as between the atoms. Most metals' empty p shells aren't projected on, so their neighbours' counts and shares take in part of that weight.", "The remaining notes are on the crystal's structure and ground state.", "r²SCAN puts Cu's and Ag's filled d levels too high, so such a compound's gap is typically 0.8 to 1.5 eV too narrow, and can close."], "values": {"filled_shells": {"Ag 4d": {"electrons_per_atom": 9.8, "centre_eV": -1.16, "lower_mark_eV": -2.8, "upper_mark_eV": -0.2}, "Nb 4d": {"electrons_per_atom": 2.5, "centre_eV": -6.01, "lower_mark_eV": -9.6, "upper_mark_eV": -3.1}, "P 3p": {"electrons_per_atom": 1.0, "centre_eV": -6.35, "lower_mark_eV": -8.4, "upper_mark_eV": -3.1}, "O 2p": {"electrons_per_atom": 5.0, "centre_eV": -4.21, "lower_mark_eV": -7.9, "upper_mark_eV": -1.8}}, "shares_within_0.3_eV_of_the_valence_band_top_percent": {"Ag 4d": 64, "O 2p": 20, "P 3p": 1, "Nb 4d": 1, "the rest": 14}, "shares_within_0.3_eV_of_the_conduction_band_bottom_percent": {"Nb 4d": 71, "O 2p": 17, "P 3p": 5, "the rest": 7}, "shares_of_the_highest_filled_state_percent": {"Ag 4d": 64, "O 2p": 23, "P 3p": 1, "the rest": 13}, "shares_of_the_lowest_empty_state_percent": {"Nb 4d": 73, "O 2p": 11, "P 3p": 7, "the rest": 8}}, "structure": {"cell": {"a": 8.635, "b": 5.275, "c": 8.038, "beta": 98.95}, "sites": [["Ag", "2a", 0, 0, 0], ["Nb", "2c", 0, 0, 0.5], ["P", "4i", 0.3177, 0, 0.2892], ["O", "4i", 0.1997, 0, 0.4176], ["O", "4i", 0.2401, 0, 0.1112], ["O", "8j", 0.076, 0.2647, 0.6672]], "relaxed_in": "r²SCAN", "starting_structure": "a calculated one from the Alexandria database"}, "ground_state": {"method": "r²SCAN", "program": "our DFT code", "energy_above_hull_meV_per_atom": 16, "magnetic_order": "none"}, "run_times": {"this_property": ["Our DFT code, r²SCAN single point with density of states (12 atoms, 144 k-points, 1,183-point k-mesh for the density of states): 17 s on 16 vCPUs (AMD EPYC)."]}}